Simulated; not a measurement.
{"formula": "RbMgSn", "space_group": "C2/m", "property": "relaxed structure and formation energy", "method": {"name": "r²SCAN", "program": "dft", "known_error": "On alloys and other crystals with few anions or none in our tests, it missed measured formation enthalpies by 0.05 eV per atom and volumes by 1.5% on average. Its competing phases and elements may have used any of our builds. Put on one zero, their energies agreed within 0.13 meV per atom in nine of ten, but about one magnetic run in fifty ended in another state."}, "notes": ["A learned potential took the relaxation's first steps, and DFT finished it. No distortion of lower symmetry was looked for, except any that an order of spins or orbitals brings, so the crystal may be unstable against one.", "The values with spin–orbit coupling rest on a further run, with no atom moved. All the others leave it out.", "The hull is built from a list of measured and predicted phases of these elements, in the same method. Most of those were relaxed by a learned potential and then loosely by DFT, which in a few left the potential's cell as it was.", "The formation energy is relative to bcc Rb, hcp Mg and grey Sn.", "Our list of phases has no other structure of this formula, so none was compared."], "caution": "Some of these results are doubtful; see the notes after them.", "values": {"formation_energy_eV_per_atom": -0.255, "energy_above_hull_meV_per_atom": 29, "cohesive_energy_eV_per_atom": 2.16, "band_gap_eV": 0.29, "gap_is_direct": false, "least_direct_gap_eV": 0.45, "density_g_per_cm3": 3.52, "volume_Å3_per_atom": 35.96, "magnetic_order": "none", "formation_energy_with_spin_orbit_eV_per_atom": -0.256, "band_gap_with_spin_orbit_eV": 0.26, "least_direct_gap_with_spin_orbit_eV": 0.39, "dimensions_of_bonding": 3, "is_polar": false, "nearest_neighbours_Å": {"Mg–Sn": 2.89, "Rb–Sn": 3.6}, "neighbours": {"Rb": "6 Sn at 3.60 to 4.33 Å, 2 Mg at 3.60 Å and 4 Rb (1 at 3.95, 1 at 4.07 and 2 at 4.56 Å) [2 more Mg at 4.32 Å]", "Mg": "4 Sn (2 at 2.89 and 2 at 3.01 Å), 3 Mg (1 at 3.19 and 2 at 3.42 Å) and 2 Rb at 3.60 Å", "Sn": "4 Mg (2 at 2.89 and 2 at 3.01 Å), 1 Sn at 3.31 Å and 6 Rb at 3.60 to 4.33 Å"}, "lowest_mixture_of_other_formulas": [{"formula": "Rb2Mg5Sn3", "space_group": "I4/mmm", "share_of_atoms": 0.556, "formation_energy_eV_per_atom": -0.269, "structure_is_by_analogy": true}, {"formula": "RbSn", "space_group": "I4_1/acd", "share_of_atoms": 0.222, "formation_energy_eV_per_atom": -0.374, "structure_is_from": "the Materials Project"}, {"formula": "Rb2MgSn", "space_group": "Cmcm", "share_of_atoms": 0.222, "formation_energy_eV_per_atom": -0.233, "structure_is_from": "OQMD"}], "energy_above_that_mixture_meV_per_atom": 29}, "structure": {"cell": {"a": 6.656, "b": 7.933, "c": 8.217, "beta": 95.94}, "sites": [["Rb", "4i", 0.2378, 0, 0.3631], ["Mg", "4g", 0, 0.2008, 0], ["Sn", "4i", 0.3156, 0, 0.8485]], "relaxed_in": "r²SCAN", "before_relaxation": {"source": "a calculated one from the Alexandria database", "space_group": "C2/m", "cell": {"a": 6.704, "b": 7.946, "c": 8.299, "beta": 95.97}, "sites": [["Rb", "4i", 0.2381, 0, 0.3612], ["Mg", "4g", 0, 0.1997, 0], ["Sn", "4i", 0.3161, 0, 0.8459]]}}, "notes_on_the_results": {"notes": ["With a gap as narrow as this crystal's, r²SCAN can put the wrong valley lowest, as it does in Ge.", "No moments survive from a start with parallel spins.", "The band gap is indirect, from a point near k = (0.37, 0, 0.4) to the zone-boundary point k = (0, 1, 0.5). The least direct gap lies at a point near k = (0.26, 0, 0.27). Here k is in the reciprocal axes of the conventional cell.", "In r²SCAN, a gap as narrow as this crystal's is often half the real one, or less."]}, "run_times": {"relaxation_and_ground_state": ["The learned potential PET-MAD, first guess at the structure, which DFT may not use (6 atoms): 14 s on 4 vCPUs (Intel Xeon).", "r²SCAN single point, 2 runs (6 atoms): 9 s (75 k-points) and 15 s (45 k-points, spin-polarised) on 4 vCPUs (Intel Xeon).", "r²SCAN relaxation (6 atoms, 96 k-points, 7 steps): 31 s on 4 vCPUs (Intel Xeon).", "r²SCAN relaxation (6 atoms, 196 k-points, 5 steps): 19 s on 16 vCPUs (Intel Xeon).", "r²SCAN single point with band energies (6 atoms, 96 k-points, bands at 204 k-points): 12 s on 16 vCPUs (Intel Xeon).", "r²SCAN single point with band energies, 3 runs (6 atoms, 96 k-points): from 10 s (bands at 30 k-points) to 15 s (bands at 41 k-points) on 4 vCPUs (Intel Xeon), summing to 37 s.", "r²SCAN+SOC single point with band energies (6 atoms, 75 k-points, bands at 16 k-points): 12 s on 16 vCPUs (Intel Xeon).", "Together these used 19 vCPU-minutes."]}}